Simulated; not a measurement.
{"formula": "OsP2", "space_group": "Pnnm", "property": "relaxed structure and ground state", "method": {"name": "B3LYP", "program": "dft", "in_general": "The crystal is relaxed with density functional theory in a plane-wave PAW code, using B3LYP, a hybrid functional that was fitted to molecules, with a fifth of exact exchange, with spin. DFT starts from a learned potential's guess (PET-MAD or PET-OMat) where that lies near the starting structure, and from the starting structure too where the guess goes far. A few collinear magnetic orders are tried wherever a moment survives, and the relaxation keeps the starting symmetry unless such an order lowers it. All this is at 0 K, for perfectly ordered crystals, without zero-point energy, spin–orbit coupling, a Hubbard U or long-range dispersion forces. Here r²SCAN relaxes each crystal first and searches its magnetic orders. B3LYP then relaxes it again on a coarser k-mesh, and its energy is corrected to the usual mesh by the change that r²SCAN shows between the two. In HSE06, where we tested it, that leaves an error of about 2 meV per atom in an insulator, and up to 20 in a metal. Where both functionals give a crystal no moments and a gap of over 0.15 eV, and r²SCAN shows that the coarser mesh displaces its structure, that is corrected in the same way."}, "values": {"volume_Å3_per_atom": 15.22, "density_g_per_cm3": 9.17, "formation_energy_eV_per_atom": -0.574, "band_gap_eV": 1.74, "least_direct_gap_eV": 2.09, "magnetic_order": "none"}, "structure": {"cell": {"a": 5.134, "b": 5.963, "c": 2.982}, "sites": [["Os", "2a", 0, 0, 0], ["P", "4g", 0.1636, 0.3741, 0]], "relaxed_in": "B3LYP", "starting_structure": "a measured one from the Crystallography Open Database", "before_relaxation": {"space_group": "Pnnm", "cell": {"a": 5.101, "b": 5.902, "c": 2.918}, "sites": [["Os", "2a", 0, 0, 0], ["P", "4g", 0.1634, 0.3723, 0]]}}, "measured": ["Measured at an unlisted temperature: a = 5.101 Å, b = 5.902 Å and c = 2.918 Å (Acta Chemica Scandinavica A 31, 253, 1977; COD 9009916). The relaxed volume is 3.9% larger. In the measured cell, the relaxed fractional coordinates put every atom within 0.02 Å of its measured place."], "notes_on_the_results": {"notes": ["Relaxed OsP₂: space group Pnnm, 6 atoms in the primitive cell, 15.22 Å³ per atom, 9.17 g/cm³", "Neighbours: Os has 6 P (2 at 2.38 and 4 at 2.40 Å) and 2 Os at 2.98 Å [OsP₆ octahedron, angles 77 to 103°]. P has 1 P at 2.25 Å and 3 Os (1 at 2.38 and 2 at 2.40 Å).", "Formation energy: −0.574 eV per atom, from hcp Os (space group P6_3/mmc) and black P (space group Cmce; measured enthalpies start from red P or else from white P, which lies higher).", "Magnetism: no moments. No lower state with moments came from a search in r²SCAN, or from a start with high spins in B3LYP.", "r²SCAN had relaxed the crystal to 14.78 Å³ per atom.", "Band gap (B3LYP): 1.74 eV, indirect, from a point near k = (0, 0.37, 0.19) to a point near k = (0, 0, 0.12). The least direct gap is 2.09 eV, at Γ. On this structure r²SCAN's gap is 0.85 eV, and its least direct gap is 1.08 eV. Here k is in the reciprocal axes of the conventional cell."]}, "run_times": {"this_calculation": ["The learned potential PET-MAD, first guess at the structure, which DFT may not use (6 atoms): 11 s on 4 vCPUs (AMD EPYC).", "r²SCAN single point, 4 runs (6 atoms): from 5 s (108 k-points) to 9 s (480 k-points) on 4 vCPUs (Intel Xeon), summing to 29 s.", "r²SCAN relaxation (6 atoms, 216 k-points, 6 steps): 11 s on 4 vCPUs (Intel Xeon).", "B3LYP single point, 3 runs (6 atoms): from 9 s (250 k-points) to 24 s (108 k-points, spin-polarised) on 16 vCPUs, summing to 43 s.", "B3LYP single point (6 atoms, 108 k-points, spin-polarised): 27 s on 16 vCPUs (AMD EPYC).", "B3LYP relaxation (6 atoms, 108 k-points, 6 steps): 31 s on 16 vCPUs (AMD EPYC).", "r²SCAN single point with band energies, 3 runs (6 atoms, 270 k-points): from 8 s (bands at 21 k-points) to 14 s (bands at 248 k-points) on 4 vCPUs (Intel Xeon), summing to 31 s.", "B3LYP single point with band energies (6 atoms, 250 k-points, bands at 6 k-points): 13 s on 16 vCPUs (AMD EPYC).", "Together these used 36 vCPU-minutes."]}}